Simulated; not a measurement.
{"formula": "SrY2RhO6", "space_group": "P2_1/c", "property": "electric field gradients and quadrupole couplings", "method": {"name": "r²SCAN", "program": "dft", "known_error": "In our tests on 74 crystals, none a known magnet or with a U, 83 quadrupole couplings lay typically 10% from the measured ones, but small ones can be far off, and in four salts with nearly degenerate d orbitals Fe's Mössbauer splittings were mostly 1.6 to 3 times too large."}, "notes": ["The gradients are for atoms at rest. Vzz is the tensor's principal value of largest size. A coupling is the size of eQVzz/h, for the isotope's tabulated quadrupole moment Q (Stone, IAEA, INDC(NDS)-0833, 2021). A site's number counts its element's sites in the structure's order.", "The gradients are those of the magnetic state, whose order, uneven filling of the orbitals or slight distortion can give a site a gradient or an asymmetry that the structure's symmetry forbids. Where it makes a site's atoms differ, the largest is given. An NQR line leaves out the hyperfine field of that order, which would split it.", "The remaining notes are on the crystal's structure and ground state.", "r²SCAN can choose the wrong magnetic order, or give one to a crystal that really has none."], "caution": "Some of these results are doubtful; see the notes after them.", "values": {"sites": {"Y": {"Vzz_1e21_V_per_m2": -10.5, "asymmetry": 0.8}, "Sr": {"Vzz_1e21_V_per_m2": -13.3, "asymmetry": 0.59, "isotope": "87Sr", "quadrupole_coupling_size_MHz": 98.2, "highest_NQR_line_MHz": 15.9}, "Rh": {"Vzz_1e21_V_per_m2": -19.5, "asymmetry": 0.5}, "O1": {"Vzz_1e21_V_per_m2": 6.69, "asymmetry": 0.52, "Vzz_axis": "towards a neighbouring Rh", "isotope": "17O", "quadrupole_coupling_size_MHz": 4.14, "highest_NQR_line_MHz": 1.19}, "O2": {"Vzz_1e21_V_per_m2": 8.0, "asymmetry": 0.58, "Vzz_axis": "towards a neighbouring Rh", "isotope": "17O", "quadrupole_coupling_size_MHz": 4.95, "highest_NQR_line_MHz": 1.4}, "O3": {"Vzz_1e21_V_per_m2": 8.2, "asymmetry": 0.08, "Vzz_axis": "towards a neighbouring Rh", "isotope": "17O", "quadrupole_coupling_size_MHz": 5.08, "highest_NQR_line_MHz": 1.52}}}, "structure": {"cell": {"a": 5.482, "b": 5.976, "c": 9.948, "beta": 123.19}, "sites": [["Y", "4e", 0.2126, 0.0372, 0.7198], ["Sr", "2a", 0, 0, 0], ["Rh", "2d", 0.5, 0, 0.5], ["O", "4e", 0.1644, 0.1539, 0.4762], ["O", "4e", 0.2247, 0.7378, 0.3828], ["O", "4e", 0.4273, 0.124, 0.2866]], "relaxed_in": "r²SCAN", "starting_structure": "a guess, made by putting other elements into a known structure and scaling its cell"}, "ground_state": {"method": "r²SCAN", "program": "dft", "energy_above_hull_meV_per_atom": 139, "magnetic_order": "antiferromagnetic"}, "notes_on_the_results": {"notes": ["By Löwdin's projections, O1's p orbital along the axis of Vzz holds 1.55 electrons, and the two across it 1.70 each on average; O2's p orbital along the axis of Vzz holds 1.53 electrons, and the two across it 1.73 each on average; O3's p orbital along the axis of Vzz holds 1.53 electrons, and the two across it 1.73 each on average. These counts move charge from anions to cations, so they compare only between sites with like neighbours, and to about 0.03 electron. In our tests an imbalance of under 0.2 electron followed the gradient poorly.", "Where the asymmetry is near 1, Vzz's sign and axis say little.", "The remaining notes are on the crystal's structure and ground state.", "The crystal's relaxation moved far from the starting structure.", "Without a U, the gap in r²SCAN of a compound with moments on an open d shell can be several times too narrow.", "The ground state leaves out spin–orbit coupling, which is strong on Rh, and can change or remove the moments, and with them the order and any gap."]}, "run_times": {"this_property": ["r²SCAN single point with electric field gradients (40 atoms, 80 k-points, spin-polarised): 1.8 min on 16 vCPUs (AMD EPYC).", "r²SCAN single point (40 atoms, 80 k-points, spin-polarised): 1.9 min on 16 vCPUs (AMD EPYC).", "Together these used 59 vCPU-minutes."]}}